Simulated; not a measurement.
{"formula": "Li6Np2O7", "space_group": "P-1", "property": "refractive index and optical absorption", "method": {"name": "r²SCAN by independent particles, moved to HSE06's gap, without excitons, local fields, phonons or spin–orbit coupling", "program": "dft", "known_error": "We have no test on magnets, and in our tests on 54 other crystals with direct gaps over 1.2 eV, it missed the refractive index measured below the gap by 3% on average."}, "notes": ["Spin–orbit coupling, which is left out, splits a partly filled f shell, and may change the gap and this spectrum markedly.", "The onsets share the error of HSE06's gap. We have no test on such magnets, and in our tests on four magnetic dioxides of actinides HSE06 missed the measured gap by 0.3 eV on average.", "The remaining notes are on the crystal's structure and ground state.", "A partly filled 5f shell has several states in r²SCAN, and a calculation can end in one that is up to 0.1 eV per atom above the lowest, with another gap and another ranking of the magnetic orders.", "The ground state's moments on neptunium are the spins alone, without the orbital moments that spin–orbit coupling brings. The real moments on neptunium, and their order, may be quite different, or they may vanish.", "r²SCAN puts the filled 5f levels of neptunium too high and the empty ones too low, so the real gap may be much wider than r²SCAN's, as it was by 1.5 to 2 eV in our tests of three dioxides.", "With spin–orbit coupling a gap in r²SCAN is usually too narrow, so it needn't be nearer the real one than the gap without.", "r²SCAN can choose the wrong magnetic order, or give one to a crystal that really has none."], "caution": "Some of these results are doubtful; see the notes after them.", "structure": {"cell": {"a": 5.969, "b": 5.638, "c": 5.961, "alpha": 67.38, "beta": 86.8, "gamma": 85.64}, "sites": [["Li", "2i", 0.1288, 0.4211, 0.6611], ["Li", "2i", 0.1692, 0.2021, 0.1676], ["Li", "2i", 0.535, 0.7692, 0.5689], ["Np", "2i", 0.3302, 0.7443, 0.0571], ["O", "1a", 0, 0, 0], ["O", "2i", 0.1752, 0.429, 0.3395], ["O", "2i", 0.3475, 0.5063, 0.8275], ["O", "2i", 0.4496, -0.0085, 0.2489]], "relaxed_in": "r²SCAN", "starting_structure": "a calculated one from the Open Quantum Materials Database"}, "values": {"refractive_index_at_long_wavelengths": 1.82, "electronic_permittivity": 3.33, "refractive_index_at_589_nm": 1.86, "refractive_index_at_589_nm_by_polarisation": {"at 25° from c": 1.77, "at 24° from a": 1.89, "at 9° from b": 1.94}, "birefringence_at_long_wavelengths": 0.143, "birefringence_at_589_nm": 0.171, "abbe_number": 25, "onset_of_direct_absorption_at_1_per_μm_eV": 3.49, "onset_above_band_gap_eV": 0.07, "onset_of_direct_absorption_at_10_per_μm_eV": 3.51, "direct_absorption_at_589_nm_per_μm": 0, "efficiency_of_an_ideal_solar_cell_0.5_μm_thick_by_direct_absorption_percent": 1.3}, "ground_state": {"method": "r²SCAN", "program": "dft", "energy_above_hull_meV_per_atom": 32, "magnetic_order": "antiferromagnetic"}, "notes_on_the_results": {"notes": ["Every transition is moved up by 2.07 eV, which makes the least direct gap 3.49 eV, as in HSE06. The band gap in HSE06 is 3.42 eV, and without phonons nothing is absorbed between the two.", "The transition across r²SCAN's least direct gap is weak: its Kane energy 2|p|²/m is 0.02 eV, as a mean over polarisations. No transition at that point up to 3.0 eV higher has a mean Kane energy of 1 eV. But absorption is strong just above that gap, so the transition across the least direct gap doesn't describe the edge.", "Some polarisation reaches 1 per μm at 3.49 eV, and at 4.06 eV all of them do, a spread of 0.58 eV. The first polarisation lies at 4° from b and the last at 31° from c, 88° apart.", "Up to 10 eV, the mean ε₂, smoothed by 0.1 eV, has peaks of 0.81 at 3.6 eV, 0.64 at 4.3 eV, 0.36 at 5.5 eV and 3.9 at 8.3 eV.", "The shift exceeds the gap that it corrects, so the strength of the absorption near the edge is uncertain. Where that absorption is strong, the index is uncertain too, even at long wavelengths. In a magnet one shift for all transitions is crude, and those within an ion's own shell, which colour many such crystals, are missing. With Np, spin–orbit coupling could lower the edge by anything from almost nothing to about 1.2 eV, and no value from this spectrum is corrected for that. If p, d or f levels of Np form a band edge, spin–orbit coupling mixes them, which can brighten a weak or forbidden transition, though not one that parity forbids, and can shrink the spread between polarisations. r²SCAN misplaces the f levels of Np, so the transitions from or to them are unreliable.", "The remaining notes are on the crystal's structure and ground state.", "The crystal's relaxation moved far from the starting structure."]}, "run_times": {"this_property": ["HSE06 single point with band energies, 2 runs (30 atoms, 24 k-points, bands at 5 k-points, spin-polarised): 18 to 23 min each on 16 vCPUs (Intel Xeon).", "PBEsol+U single point, 2 runs (30 atoms, 12 k-points, spin-polarised): 29 s to 4.1 min each on 4 vCPUs (Intel Xeon).", "PBEsol+U search for the lowest filling of the orbitals (30 atoms, 12 k-points, spin-polarised, light settings): 8.4 min on 4 vCPUs (Intel Xeon).", "r²SCAN single point with independent-particle optics (30 atoms, 144 k-points, 131 empty bands, k·p interpolation between the k-points, spin-polarised): 22 min on 32 vCPUs (Intel Xeon).", "r²SCAN single point with independent-particle optics (30 atoms, 144 k-points, 1 k-point for the optics, 86 empty bands, spin-polarised): 5.9 min on 16 vCPUs (Intel Xeon).", "Together these used 25 vCPU-hours."]}}